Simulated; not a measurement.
{"formula": "RbK2LuV2O8", "space_group": "P-3m1", "property": "Bader charges", "method": {"name": "r²SCAN, with Bader's analysis of the density", "program": "our DFT code", "known_error": "In our tests on over 100 crystals, our DFT code's and VASP's mean charges of an element differed by 0.01 e in the median, and by about 0.3 e at most, in perchlorates, where our DFT code's match a calculation with all the electrons."}, "notes": ["Sites are numbered by element in the order of the structure's list, and are given only where an element's atoms differ by 0.05 e or more.", "A Bader charge is not an oxidation state: in a salt it's usually smaller, and in an alloy it also counts how the atoms share the space.", "Our own script averages the atoms' charges, and gives any maximum of the density on a bond between two like atoms of a non-metal or metalloid to those atoms.", "The remaining notes are on the crystal's structure and ground state.", "In a chromate or an alkali metal's vanadate, the gap in r²SCAN can be too wide, as four were by 15 to 23% in our tests."], "values": {"mean_charges_e": {"Rb": 0.89, "K": 0.86, "Lu": 2.25, "V": 2.24, "O": -1.17}, "charges_of_unlike_sites_e": {"O1": -1.03, "O2": -1.21}, "mean_basin_volumes_Å3": {"Rb": 26.1, "K": 18.7, "Lu": 11.8, "V": 7.5, "O": 17.2}}, "structure": {"cell": {"a": 5.884, "c": 7.593}, "sites": [["Rb", "1a", 0, 0, 0], ["K", "2d", "1/3", "2/3", 0.311], ["Lu", "1b", 0, 0, 0.5], ["V", "2d", "1/3", "2/3", 0.7514], ["O", "2d", "1/3", "2/3", 0.9685], ["O", "6i", 0.174, 0.826, 0.6711]], "relaxed_in": "r²SCAN", "starting_structure": "a calculated one from the Materials Project"}, "ground_state": {"method": "r²SCAN", "program": "our DFT code", "energy_above_hull_meV_per_atom": 0, "magnetic_order": "none"}, "run_times": {"this_property": ["Our DFT code, r²SCAN single point with Bader charges (14 atoms, 240 k-points): 30 s on 4 vCPUs (Intel Xeon)."]}}